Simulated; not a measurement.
{"formula": "Gd2O2Te", "space_group": "I4/mmm", "property": "infrared spectrum", "method": {"name": "r²SCAN, from the harmonic vibrations at Γ and the Born charges, with those charges from Berry phases, and with the electronic permittivity in PBEsol", "program": "dft", "known_error": "In our tests of r²SCAN on 200 measured infrared and Raman lines of 41 crystals, half of the frequencies were within 1.6% and nine in ten within 7%, soft ones worst, but no intensity was compared with a measurement; none of those tests was on a magnet."}, "notes": ["By symmetry, the optical modes are A1g + B1g + 2Eg, seen in Raman spectra alone; and 2A2u + 2Eu, seen in infrared spectra alone.", "Only a few kinds of bond are examined in naming a mode's motion, so it may also stretch others.", "The magnetic order has less symmetry than the atoms, and the modes are averaged over its domains, so any splitting that it causes is left out.", "The lines are at their harmonic, transverse frequencies. Stability away from Γ wasn't calculated. Intensities are areas, averaged over directions and for a mole of the formula as it's written. A relative one has the largest as 100, and is null where symmetry forbids the line. Brackets give the direction of the field that is absorbed. Only the main shares of the kinetic energy are given.", "The values leave out spin–orbit coupling.", "The remaining notes are on the crystal's structure and ground state.", "The gap in r²SCAN is typically 20 to 30% too narrow, by our tests.", "r²SCAN can choose the wrong magnetic order, or give one to a crystal that really has none."], "caution": "Some of these results are doubtful; see the notes after them.", "values": {"infrared_active_lines": 4, "strongest_line_cm-1": 342, "its_intensity_km_per_mol": 2683, "total_intensity_km_per_mol": 4183, "highest_polar_longitudinal_frequency_cm-1": 527, "lines": [{"frequency_cm-1": 66, "symmetry": "Eu (⊥ c)", "relative_intensity": 9, "raman_active": false, "kinetic_energy": "Te 73%, Gd 26%"}, {"frequency_cm-1": 102, "symmetry": "A2u (∥ c)", "relative_intensity": 4, "raman_active": false, "kinetic_energy": "Te 72%, Gd 28%"}, {"frequency_cm-1": 118, "symmetry": "Eg", "relative_intensity": null, "raman_active": true, "kinetic_energy": "Gd 100%"}, {"frequency_cm-1": 187, "symmetry": "A1g", "relative_intensity": null, "raman_active": true, "kinetic_energy": "Gd 100%"}, {"frequency_cm-1": 342, "symmetry": "Eu (⊥ c)", "relative_intensity": 100, "raman_active": false, "kinetic_energy": "O 92%", "motion": "stretches Gd–O"}, {"frequency_cm-1": 348, "symmetry": "B1g", "relative_intensity": null, "raman_active": true, "kinetic_energy": "O 100%", "motion": "stretches Gd–O"}, {"frequency_cm-1": 433, "symmetry": "A2u (∥ c)", "relative_intensity": 43, "raman_active": false, "kinetic_energy": "O 93%", "motion": "stretches Gd–O"}, {"frequency_cm-1": 490, "symmetry": "Eg", "relative_intensity": null, "raman_active": true, "kinetic_energy": "O 100%", "motion": "stretches Gd–O"}]}, "structure": {"cell": {"a": 3.963, "c": 12.617}, "sites": [["Gd", "4e", 0, 0, 0.3388], ["O", "4d", 0, 0.5, 0.25], ["Te", "2a", 0, 0, 0]], "relaxed_in": "r²SCAN", "starting_structure": "a measured one from the Crystallography Open Database"}, "ground_state": {"method": "r²SCAN", "program": "dft", "energy_above_hull_meV_per_atom": 0, "magnetic_order": "antiferromagnetic"}, "notes_on_the_results": {"notes": ["HSE06 gave no electronic permittivity. The response to a field didn't converge with the k-points of our usual mesh, and no finer one was run. So PBEsol stood in for HSE06. In our tests PBEsol+U's value was 8 to 34% above HSE06's in seven magnets, and 81% in one with a narrow gap, so it doesn't compare well with another crystal's in HSE06.", "The Born charges, as means over directions and each element's atoms, are 4.28 for Gd, −3.03 for O and −2.51 for Te. A line's dipole needn't follow from the mean Born charges, since their principal values run from −2.81 to −1.91 for Te.", "The remaining notes are on the crystal's structure and ground state.", "In rougher runs, whose k-points may differ, another magnetic order lies only 0.4 meV per Gd above the one that is given, and has a gap in r²SCAN that is about 0.3 eV narrower."]}, "run_times": {"this_property": ["r²SCAN finite-difference Γ-point phonons with their ground state (10 atoms, 96 k-points, spin-polarised): 1.8 min on 16 vCPUs (Intel Xeon).", "r²SCAN single point with Berry-phase polarisation, 4 runs (10 atoms, 5×5×5 k-mesh, spin-polarised): 28 to 64 s each on 4 vCPUs (Intel Xeon), summing to 3.7 min.", "r²SCAN single point with Berry-phase polarisation, 4 runs (10 atoms, 5×5×5 k-mesh, spin-polarised): 19 to 35 s each on 16 vCPUs (Intel Xeon), summing to 1.9 min.", "HSE06 single point (10 atoms, 36 k-points, spin-polarised): 25 s on 16 vCPUs (Intel Xeon).", "HSE06 DFPT permittivity and Born charges with their ground state (10 atoms, 36 k-points, 48-point k-mesh for the field's response in a reduced basis, 18-point k-mesh for the exact exchange in that response, spin-polarised): 28 min on 32 vCPUs (AMD EPYC).", "PBEsol single point, 2 runs (10 atoms, spin-polarised): 8 s (48 k-points) and 18 s (200 k-points) on 4 vCPUs.", "PBEsol single point with band energies (10 atoms, 200 k-points, bands at 59 k-points, spin-polarised): 8 s on 16 vCPUs (AMD EPYC).", "PBEsol single point with band energies (10 atoms, 200 k-points, bands at 24 k-points, spin-polarised): 46 s on 4 vCPUs (Intel Xeon).", "PBEsol DFPT permittivity and Born charges with their ground state (10 atoms, 120 k-points, further k-points of its own for the field's response, spin-polarised): 87 s on 16 vCPUs (Intel Xeon).", "Together these used 17 vCPU-hours."]}}